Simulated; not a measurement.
{"formula": "Fe2O3", "space_group": "Pna2_1", "property": "refractive index and optical absorption", "method": {"name": "r²SCAN+U by independent particles, moved to HSE06's gap, without excitons, local fields, phonons or spin–orbit coupling", "program": "dft", "known_error": "We have no test on magnets, and in our tests on 54 other crystals with direct gaps over 1.2 eV, it missed the refractive index measured below the gap by 3% on average."}, "notes": ["In a magnet one shift for all transitions is crude, and those within an ion's own shell, which colour many such crystals, are missing.", "The onsets share the error of HSE06's gap. In our tests on 44 magnetic insulators of 3d metals, HSE06 missed the measured gap, mostly an edge of absorption, by 0.7 eV on average, and was usually too wide.", "The remaining notes are on the crystal's structure and ground state.", "A real form can lie above another if it is made at high pressure or temperature. DFT can also misrank two forms, as r²SCAN puts rutile above anatase, and hcp Co above bcc.", "In our tests on oxides, the gap in r²SCAN with a U missed measured ones by 0.5 eV on average, and was about as often too wide as too narrow.", "r²SCAN+U can choose the wrong magnetic order, or give one to a crystal that really has none."], "caution": "The crystal's structure or ground state is in some doubt; see the notes after the results.", "structure": {"cell": {"a": 5.096, "b": 8.803, "c": 9.523}, "sites": [["Fe", "4a", 0.185, 0.1493, 0], ["Fe", "4a", 0.1841, 0.4665, 0.2045], ["Fe", "4a", 0.1939, 0.8404, 0.1932], ["Fe", "4a", 0.1985, 0.1523, 0.4177], ["O", "4a", 0.0143, 0.0131, 0.5705], ["O", "4a", 0.0232, 0.6734, 0.0741], ["O", "4a", 0.0311, 0.3313, 0.0655], ["O", "4a", 0.1491, 0.8319, 0.8303], ["O", "4a", 0.1499, 0.5024, 0.8011], ["O", "4a", 0.152, 0.1616, 0.8045]], "relaxed_in": "r²SCAN+U (U = 2.5 eV on Fe)", "starting_structure": "a measured one from the Crystallography Open Database"}, "values": {"refractive_index_at_long_wavelengths": 2.27, "electronic_permittivity": 5.17, "refractive_index_at_589_nm": 2.4, "refractive_index_at_589_nm_by_polarisation": {"along a": 2.42, "along b": 2.39, "along c": 2.38}, "birefringence_at_long_wavelengths": 0.037, "birefringence_at_589_nm": 0.042, "abbe_number": 13, "onset_of_direct_absorption_at_1_per_μm_eV": 3.45, "onset_above_band_gap_eV": 0.22, "onset_of_direct_absorption_at_10_per_μm_eV": 3.74, "direct_absorption_at_589_nm_per_μm": 0, "efficiency_of_an_ideal_solar_cell_0.5_μm_thick_by_direct_absorption_percent": 1.5}, "measured": ["Measured on Fe2O3 (α, R-3c): electronic permittivity 7 (in the basal plane, 298 K, infrared-active phonon modes).", "Measured on Fe2O3 (R-3c): electronic permittivity 6.7 (single crystal, along c, infrared reflectivity).", "Measured on Fe2O3 (hematite, R-3c): refractive index 3.04 (at 589.3 nm).", "Measured on Fe2O3 (hematite, R-3c): refractive index 3.042 (single crystal, in the basal plane).", "Measured on Fe2O3 (hematite, R-3c): refractive index 2.797 (single crystal, at 656 nm, along c, relative to air).", "Measured on Fe2O3 (hematite, R-3c): refractive index 3.22 (at 589 nm).", "Measured on Fe2O3 (R-3c): refractive index 3.01 (at 671 nm, in the basal plane).", "Measured on Fe2O3 (hematite, R-3c): refractive index 2.94 (single crystal, at 589 nm, along c, 298 K).", "Measured on Fe2O3 (hematite, R-3c): refractive index 3.01 (at 671 nm, in the basal plane).", "Measured on Fe2O3 (hematite, R-3c): refractive index 2.94 (single crystal, at 589 nm, along c, relative to air).", "Measured on Fe2O3 (hematite, R-3c): size of the birefringence 0.287.", "Measured on Fe2O3 (haematite, R-3c): size of the birefringence 0.28 (at 589 nm).", "Measured on Fe2O3 (hematite, R-3c): size of the birefringence 0.28 (at 589 nm, uniaxial negative)."], "ground_state": {"method": "r²SCAN+U", "program": "dft", "energy_above_hull_meV_per_atom": 34, "magnetic_order": "ferrimagnetic"}, "notes_on_the_results": {"notes": ["Every transition is moved up by 1.03 eV, which makes the least direct gap 3.30 eV, as in HSE06. The band gap in HSE06 is 3.23 eV, and without phonons nothing is absorbed between the two.", "The transition across r²SCAN+U's least direct gap, at Γ, is forbidden or nearly so: its Kane energy 2|p|²/m is under 0.01 eV. The first transition at that point whose mean Kane energy is 1 eV or more lies 1.00 eV higher.", "The polarisations' onsets lie close together: their spread, from where one reaches 1 per μm to where all do, is 0.04 eV.", "Up to 10 eV, the mean ε₂, smoothed, has a peak of 7.5 at 5.3 eV.", "The remaining notes are on the crystal's structure and ground state.", "The crystal lies 34 meV per atom above another structure of this formula, a measured one (COD 2101167) in space group R-3c.", "A non-collinear magnetic order, of which none was calculated, is likely to be lower."]}, "run_times": {"this_property": ["HSE06 single point with band energies (40 atoms, 16 k-points, bands at 1 k-point, spin-polarised): 99 s on 32 vCPUs (AMD EPYC).", "r²SCAN+U single point with independent-particle optics, 2 runs (40 atoms, 90 k-points, spin-polarised): 2.7 min (1 k-point for the optics, 133 empty bands) and 20 min (181 empty bands) on 16 vCPUs (AMD EPYC).", "Together these used 7.0 vCPU-hours."]}}